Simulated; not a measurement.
{"formula": "C12H16CaK2N12O16", "space_group": "C2/m", "property": "point defect", "of": {"defect": "S on N's site", "site": ["N", "4g", 0, 0.1489, 0]}, "method": {"name": "HSE06 supercell at one k-point, with the atoms held where r²SCAN+rVV10 left them after a search in PBEsol, and corrected for its size", "program": "VASP 6.6.1, with our DFT code for the band gap and the permittivities, and pydefect 0.10.1 for the correction"}, "notes": ["Charges from +1 to −3 were calculated, in a supercell of 118 atoms whose images lie 10.5 Å apart. There, at one mean-value k-point, away from Γ, VASP relaxed 20 defect structures with PBEsol, and then, with r²SCAN+rVV10, the best at each charge that the defect held. A relaxation stops, often at its first step in the second functional, once it is predicted to gain under 4 meV more in the first or 8 meV in the second, and that gain is counted. One that runs out of steps may have up to 50 meV left. The size correction (after Kumagai and Oba) uses a static permittivity of 4.0 to 9.0 by axis. Of three sites it is on the one that is lowest at a charge of +1, by 0.10 and 0.20 eV in PBEsol. Its other charges were started only there, and on another site its levels may differ. Of the four sites that N has, only three were calculated.", "Only the nearest neighbours are listed, so longer bonds may be left out.", "The remaining notes are on the crystal's structure and ground state.", "The gap in r²SCAN+rVV10 is typically 20 to 30% too narrow, by our tests."], "caution": "Some of these results are doubtful; see the notes after them.", "structure": {"cell": {"a": 10.487, "b": 16.267, "c": 6.841, "beta": 97.97}, "sites": [["K", "4i", 0.3602, 0, 0.2213], ["Ca", "2a", 0, 0, 0], ["C", "4g", 0, 0.3208, 0], ["C", "4h", 0, 0.3141, 0.5], ["C", "8j", 0.1024, 0.1832, 0.5909], ["C", "8j", 0.1032, 0.1901, 0.0906], ["O", "4g", 0, 0.3962, 0], ["O", "4h", 0, 0.3894, 0.5], ["O", "4i", 0.1058, 0, 0.3318], ["O", "4i", 0.1923, 0, 0.8579], ["O", "8j", 0.1997, 0.1476, 0.676], ["O", "8j", 0.1999, 0.1538, 0.1748], ["N", "4g", 0, 0.1489, 0], ["N", "4h", 0, 0.1414, 0.5], ["N", "8j", 0.1009, 0.2681, 0.59], ["N", "8j", 0.1005, 0.2751, 0.0911], ["H", "8j", 0.0753, 0.0482, 0.398], ["H", "8j", 0.1787, 0.2986, 0.6681], ["H", "8j", 0.1776, 0.306, 0.1687], ["H", "8j", 0.2018, 0.0487, 0.7766]], "relaxed_in": "r²SCAN+rVV10", "starting_structure": "a measured one from the Crystallography Open Database"}, "values": {"host_band_gap_eV": 6.2, "stable_charges": null, "transition_levels": [{"charges": "+1/-1", "above_valence_band_eV": 4.06, "below_conduction_band_eV": 2.15}, {"charges": "-1/-3", "above_valence_band_eV": null, "below_conduction_band_eV": null}]}, "ground_state": {"method": "r²SCAN+rVV10", "program": "our DFT code", "energy_above_hull_meV_per_atom": 6, "magnetic_order": "none"}, "notes_on_the_results": {"notes": ["VASP then ran HSE06 on five of the defect's structures and on the perfect cell, with the atoms held. Those are the states that were stable in r²SCAN or might become so, and the hybrid hasn't tested any other charge. The valence-band top is the perfect cell's highest level, moved by r²SCAN's step from its k-point to the true top, and the gap of 6.2 eV is HSE06's by our DFT code.", "The study in r²SCAN has these doubts. At a charge of −3, but for the move of the conduction-band bottom to HSE06's, electrons are bound hardly more deeply than in the perfect crystal, if at all, and may lie on the host. So that charge isn't counted. Whether a charge more negative than −1 is stable isn't known, since that turns on an energy that this method can't give. The hybrid ran only on its structures, so a level beside a charge of −3 isn't settled here either.", "As the Fermi level rises through the gap, the defect's charge seems to go from +1 to −1, then −3. (+1/−1) lies 4.06 eV above the valence-band top and 2.15 eV below the conduction-band bottom. It takes more than one electron at once (negative U), and there the charge 0 lies 0.28 eV higher. (−1/−3) isn't settled, and came out 5.63 eV above the valence-band top and 0.57 eV below the conduction-band bottom. It takes more than one electron at once (negative U), and there the charge −2 lies 0.30 eV higher.", "Counting from the valence-band top, the study from r²SCAN+rVV10's energies, in the same gap, has (+1/−1) at 3.94 eV; (−1/−3) at 5.58 eV. Not all of that study's levels are settled.", "At a charge of +1, it has 2 C at 1.72 Å, where N had 2 C at 1.35 Å. At a charge of −1, it has 2 C at 1.72 to 1.83 Å, where N had 2 C at 1.35 Å, and one H atom has moved 1.6 Å towards the defect's site. At a charge of −3, it has 2 C at 1.80 Å, where N had 2 C at 1.35 Å, and lies 0.3 Å off the site, and one H atom has moved 1.7 Å towards the defect's site.", "At a charge of −2, HSE06 leaves a force of 0.9 eV/Å, net of any in the perfect cell, on an atom of a localised state that misses being stable by 0.30 eV, so that state might gain up to some tenths of an eV by relaxing.", "HSE06 often makes so wide a gap too narrow, by a few tenths of an eV or, in the widest, by over 2 eV, so levels may lie further from one edge or both than is given, and one just inside the true gap may be missed."], "on_the_method": {"known_error": "Twenty donors' levels were 0.13 eV from measured ones on average, but the eight deeper than 0.1 eV were 0.3 off and the worst 1.2."}}, "run_times": {"this_property": ["Our DFT code, r²SCAN single point, 2 runs (59 atoms): 14 s (24 k-points) and 21 s (80 k-points) on 16 vCPUs (AMD EPYC).", "Our DFT code, r²SCAN single point with band energies, 3 runs (59 atoms): from 17 s (24 k-points, bands at 32 k-points) to 23 s (36 k-points, bands at 4 k-points) on 16 vCPUs, summing to 62 s.", "Our DFT code, HSE06 single point with band energies (59 atoms, 12 k-points, bands at 3 k-points): 5.1 min on 16 vCPUs (Intel Xeon).", "Our DFT code, r²SCAN DFPT Γ-point phonons, permittivity and Born charges with their ground state (59 atoms, 24 k-points, further k-points of its own for the field's response): 4.2 min on 16 vCPUs (Intel Xeon).", "pydefect, finite-size charge corrections, 30 runs: 2 to 4 s each on 4 vCPUs, summing to 84 s.", "Its runs, timed or not, include those on the perfect crystal, and the semilocal search for the defect's structures."]}}